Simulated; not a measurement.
{"formula": "CoO2", "space_group": "C2/m", "property": "refractive index and optical absorption", "method": {"name": "r²SCAN+U+rVV10 by independent particles, moved to HSE06's gap, without excitons, local fields, phonons or spin–orbit coupling", "program": "dft", "known_error": "We have no test on magnets, and in our tests on 54 other crystals with direct gaps over 1.2 eV, it missed the refractive index measured below the gap by 3% on average."}, "notes": ["In a magnet one shift for all transitions is crude, and those within an ion's own shell, which colour many such crystals, are missing. Local fields would lower the index and the absorption most for light polarised perpendicular to its layers. In our tests on four layered semiconductors, that index less the one within the layers was 0.2 to 0.6 too high, so a large birefringence may be half the real one, and a small one many times too small or of the wrong sign.", "The onsets share the error of HSE06's gap. In our tests on 44 magnetic insulators of 3d metals, HSE06 missed the measured gap, mostly an edge of absorption, by 0.7 eV on average, and was usually too wide.", "The remaining notes are on the crystal's structure and ground state.", "In our tests on oxides, the gap in r²SCAN with a U missed measured ones by 0.5 eV on average, and was about as often too wide as too narrow.", "r²SCAN+U+rVV10 can choose the wrong magnetic order, or give one to a crystal that really has none."], "caution": "Some of these results are doubtful; see the notes after them.", "structure": {"cell": {"a": 4.895, "b": 2.783, "c": 4.68, "beta": 111.01}, "sites": [["Co", "2a", 0, 0, 0], ["O", "4i", 0.2597, 0, 0.7871]], "relaxed_in": "r²SCAN+U+rVV10 (U = 2.3 eV on Co)", "starting_structure": "a calculated one from the Materials Project"}, "values": {"refractive_index_at_long_wavelengths": 2.83, "electronic_permittivity": 8.04, "refractive_index_at_589_nm": 3.18, "refractive_index_at_589_nm_by_polarisation": {"nearly perpendicular to the ab plane": 2.57, "at 4° from a": 3.44, "along b": 3.45}, "birefringence_at_long_wavelengths": 0.696, "birefringence_at_589_nm": 0.882, "abbe_number": null, "onset_of_direct_absorption_at_1_per_μm_eV": 2.83, "onset_above_band_gap_eV": 0.66, "onset_of_direct_absorption_at_10_per_μm_eV": 2.89, "direct_absorption_at_589_nm_per_μm": 0, "efficiency_of_an_ideal_solar_cell_0.5_μm_thick_by_direct_absorption_percent": 4.9}, "ground_state": {"method": "r²SCAN+U+rVV10", "program": "dft", "energy_above_hull_meV_per_atom": 200, "magnetic_order": "antiferromagnetic"}, "notes_on_the_results": {"notes": ["Every transition is moved up by 0.98 eV, which makes the least direct gap 2.82 eV, as in HSE06. The band gap in HSE06 is 2.17 eV, and without phonons nothing is absorbed between the two.", "The transition across r²SCAN+U+rVV10's least direct gap is weak: its Kane energy 2|p|²/m is 0.02 eV, as a mean over polarisations. The first transition at that point whose mean Kane energy is 1 eV or more lies 2.01 eV higher. But absorption is strong just above that gap, so the transition across the least direct gap doesn't describe the edge.", "The polarisations' onsets lie close together: their spread, from where one reaches 1 per μm to where all do, is 0.02 eV.", "Up to 10 eV, the mean ε₂, smoothed by 0.1 eV, has peaks of 14 at 4.3 eV and 2.2 at 9.0 eV.", "The mean index rises by 0.3949 from 656 to 486 nm, for an Abbe number of 5.5, which doesn't count, since with phonons the crystal would absorb some of that light across its indirect gap.", "Sunlight (AM1.5G) offers 11.2 mA/cm² above the band gap of 2.17 eV, of which a film 500 nm thick on a mirror, with no reflection at its front, absorbs 2.9 by direct transitions. With only the radiative loss of a perfect absorber with that gap, a film's efficiency would be 4.9%. With so indirect a gap a real film also absorbs with a phonon's help, as silicon does, and could be far more efficient.", "The remaining notes are on the crystal's structure and ground state.", "The crystal's structure is within 0.1 Å of space group R-3m.", "The crystal's relaxation began in space group P-1 with 12 atoms in the primitive cell, and ended within 0.03 Å of the higher symmetry of space group C2/m.", "Another structure of this formula, one from our own calculations in space group Pnnm, lies 85 meV per atom below the crystal.", "Another structure of this formula, in space group C2/m, lies 52 meV per atom below the crystal."]}, "run_times": {"this_property": ["HSE06 single point with band energies (6 atoms, 128 k-points, bands at 8 k-points, spin-polarised): 15 s on 16 vCPUs (AMD EPYC).", "r²SCAN+U+rVV10 single point with independent-particle optics, 2 runs (6 atoms, 624 k-points, spin-polarised): 21 s (1 k-point for the optics, 19 empty bands) and 2.2 min (26 empty bands, k·p interpolation between the k-points) on 16 vCPUs (AMD EPYC).", "Together these used 45 vCPU-minutes."]}}